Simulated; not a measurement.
{"formula": "BaSc2Te4", "space_group": "Pnma", "property": "spin–orbit splittings at the band edges", "method": {"name": "r²SCAN with spin–orbit coupling", "program": "dft", "known_error": "In our tests on 11 semiconductors with no atom heavier than tellurium, r²SCAN's split-off energies were typically 5% under the measured ones (in Carrier and Wei, arXiv:cond-mat/0403409), while its gaps are usually too narrow, and its spin splittings have had only one test against measurement (Sakano et al., arXiv:1205.3005)."}, "notes": ["The bands, and so the gap, were made self-consistent with spin–orbit coupling, with no atom moved.", "The crystal has an inversion, which with time reversal keeps every level twofold, so no band's spins are split.", "The remaining notes are on the crystal's structure and ground state.", "Without spin–orbit coupling, a narrow gap in r²SCAN+rVV10 of a compound of Sb, Te, Hg or Tl can be too wide as well as too narrow.", "With spin–orbit coupling a gap in r²SCAN+rVV10 is usually too narrow, so it needn't be nearer the real one than the gap without."], "caution": "Some of these results are doubtful; see the notes after them.", "structure": {"cell": {"a": 13.349, "b": 4.284, "c": 15.595}, "sites": [["Ba", "4c", 0.2374, 0.25, 0.1718], ["Sc", "4c", 0.0561, 0.25, 0.3904], ["Sc", "4c", 0.0804, 0.25, 0.9035], ["Te", "4c", 0.0882, 0.25, 0.5738], ["Te", "4c", 0.297, 0.25, 0.8502], ["Te", "4c", 0.3781, 0.25, 0.5264], ["Te", "4c", 0.4716, 0.25, 0.2845]], "relaxed_in": "r²SCAN+rVV10", "starting_structure": "a calculated one from the Materials Project"}, "values": {"r²SCAN_gap_without_the_coupling_eV": 0.68, "r²SCAN_gap_with_the_coupling_eV": 0.46, "valence_top_at": "Γ", "conduction_bottom_at": "Γ", "valence_spin_splitting_meV": 0, "valence_spin_splitting_coefficient_α_eV_Å": 0, "conduction_spin_splitting_meV": 0, "conduction_spin_splitting_coefficient_α_eV_Å": 0}, "ground_state": {"method": "r²SCAN+rVV10", "program": "dft", "energy_above_hull_meV_per_atom": 0, "magnetic_order": "none"}, "notes_on_the_results": {"notes": ["Without the coupling, the valence edge at Γ has three levels within 181 meV. With it, the second pair of levels there lies 109 meV lower than the first, and the third 415 meV lower. The closest fit to one threefold level has a split-off energy of 336 meV. That doesn't count as a value, since without the coupling another level lies only 221 meV beyond them, and may be among those pairs.", "Without the coupling, the conduction edge isn't a threefold level that lies clear of the other bands, so it gets no split-off energy.", "The remaining notes are on the crystal's structure and ground state.", "The ground state's band edges weren't searched for again with spin–orbit coupling, so its gap with that may be too wide."]}, "run_times": {"this_property": ["r²SCAN single point, 2 runs (28 atoms): 23 s (12 k-points) and 91 s (60 k-points) on 4 vCPUs (Intel Xeon).", "r²SCAN single point with band energies (28 atoms, 24 k-points, bands at 63 k-points): 4 s on one H100 GPU.", "r²SCAN single point with band energies (28 atoms, 24 k-points, bands at 4 k-points): 67 s on 4 vCPUs (Intel Xeon Platinum 8375C).", "r²SCAN+SOC single point with band energies (28 atoms, 20 k-points, with a search for the band edges over many further k-points): 58 s on 16 vCPUs (AMD EPYC).", "Together these used 28 vCPU-minutes and 4 s of an H100."]}}